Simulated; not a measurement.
{"formula": "YPt2GaGe", "space_group": "P4/nmm", "property": "Bader charges", "method": {"name": "r²SCAN, with Bader's analysis of the density", "program": "our DFT code", "known_error": "In our tests on over 100 crystals, our DFT code's and VASP's mean charges of an element differed by 0.01 e in the median, and by about 0.3 e at most, in perchlorates, where our DFT code's match a calculation with all the electrons."}, "notes": ["Sites are numbered by element in the order of the structure's list, and are given only where an element's atoms differ by 0.05 e or more.", "A Bader charge is not an oxidation state: in a salt it's usually smaller, and in an alloy it also counts how the atoms share the space.", "Our own script averages the atoms' charges, and gives any maximum of the density on a bond between two like atoms of a non-metal or metalloid to those atoms.", "Electrons between the atoms, as in an electride, count as an atom's unless the density has a maximum there.", "The values leave out spin–orbit coupling."], "structure": {"origin_choice": 2, "cell": {"a": 4.186, "c": 10.444}, "sites": [["Y", "2c", 0.25, 0.25, 0.253], ["Pt", "2a", 0.75, 0.25, 0], ["Pt", "2c", 0.25, 0.25, 0.6364], ["Ga", "2b", 0.75, 0.25, 0.5], ["Ge", "2c", 0.25, 0.25, 0.8654]], "relaxed_in": "r²SCAN", "starting_structure": "a calculated one from the Open Quantum Materials Database"}, "values": {"mean_charges_e": {"Y": 1.84, "Pt": -1.28, "Ga": 0.45, "Ge": 0.28}, "charges_of_unlike_sites_e": {"Pt1": -0.9, "Pt2": -1.67}, "mean_basin_volumes_Å3": {"Y": 15.5, "Pt": 23.5, "Ga": 14.0, "Ge": 15.2}}, "ground_state": {"method": "r²SCAN", "program": "our DFT code", "energy_above_hull_meV_per_atom": 16, "magnetic_order": "none"}, "run_times": {"this_property": ["Our DFT code, r²SCAN single point with Bader charges (10 atoms, 486 k-points): 34 s on 4 vCPUs (AMD EPYC)."]}}